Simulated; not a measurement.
{"formula": "LaIr2Sn2", "space_group": "P2_1/m", "property": "optical response and colour of a metal", "method": {"name": "r²SCAN", "program": "dft", "known_error": "In our tests on 21 metals, its reflectance near 633 nm missed the measured one by 4 percentage points in the median, but by 19 to 28 in copper, TiN and AuAl₂, and in an earlier test by 38 in VN."}, "notes": ["The spectrum is that of independent particles, without local fields or spin–orbit coupling. The free electrons' damping isn't calculated, but taken as 0.1 eV. The transitions between bands are smeared by 0.1 eV, and their lifetimes, which would smooth peaks and dips, are left out.", "A reflectance is a flat surface's at normal incidence, and the colour is that of its mirror reflection in daylight. They and ε are means over polarisations. The film is free-standing and has that mean ε, and the sunlight is AM1.5G. The sphere is far smaller than the wavelength, and a value for a range is a mean over photon energy.", "r²SCAN misplaces the f levels of La, so the transitions from or to them are unreliable.", "The lowest plasmon is taken as the first energy at which ε₁ rises through zero with an ε₂ under 2, or under 5 if that zero is sharp. The strongest peak of energy loss can lie far higher. Over 8 eV ε₁ often grazes zero, so the plasmon can be many eV wide, and another zero could have counted. Its energy hasn't been tested against measurement."], "caution": "The crystal's structure or ground state is in some doubt; see the notes after the results.", "values": {"unscreened_plasma_energy_of_free_electrons_eV": 3.36, "least_unscreened_plasma_energy_over_polarisations_eV": 2.0, "polarisation_of_plasmon_and_onset": "in the direction in which the crystal conducts best", "lowest_plasmon_eV": 13.72, "interband_onset_eV": null, "reflectance_percent": {"450 nm": 44, "550 nm": 47, "633 nm": 55, "650 nm": 56}, "permittivity_at_633_nm": {"ε1": -3.7, "ε2": 15}, "interband_ε2": {"0.5 eV": 64, "0.75 eV": 42, "1 eV": 38, "1.25 eV": 30, "1.5 eV": 24, "2 eV": 14, "3 eV": 11, "5 eV": 8.0}, "plasmonic_quality_−ε1/ε2_at_633_nm": 0.24, "colour_CIELAB": {"L*": 75, "a*": 4, "b*": 4, "C*": 5}, "sunlight_absorbed_by_an_opaque_piece_percent": 43, "daylight_through_a_10_nm_film_percent": 32, "width_of_hyperbolic_range_eV": 0.0, "absorption_of_a_small_sphere_in_water_um2_per_um3": {"400 to 700 nm": 19, "700 to 1350 nm": 5.6}, "mean_interband_ε2_from_800_to_2500_nm": 37}, "structure": {"cell": {"a": 4.694, "b": 4.52, "c": 10.543, "beta": 95.29}, "sites": [["La", "2e", 0.2064, 0.25, 0.2529], ["Ir", "2e", 0.2815, 0.25, 0.6318], ["Ir", "2e", 0.851, 0.25, 0.0043], ["Sn", "2e", 0.3296, 0.25, 0.8803], ["Sn", "2e", 0.7544, 0.25, 0.5033]], "relaxed_in": "r²SCAN", "starting_structure": "a calculated one from the Alexandria database"}, "ground_state": {"method": "r²SCAN", "program": "dft", "energy_above_hull_meV_per_atom": 19, "magnetic_order": "none"}, "notes_on_the_results": {"notes": ["The free electrons' plasma energy is 3.36 eV (4.3 along b, 3.3 at 3° from a and 2.0 nearly perpendicular to the ab plane). The plasmon is given for light polarised in the direction in which the crystal conducts best. That polarisation's ε₁ first rises through zero at 2.16 eV, but with an ε₂ of 11 that is too damped to count as a plasmon. The lowest zero that is sharp, or has little loss, is the plasmon at 13.72 eV.", "For light polarised in the direction in which the crystal conducts best, the ε₂ of the transitions between bands is already over 1 at 0.3 eV, the lowest energy that is looked at, so no onset is given. A clear window, in which it stays under 1 just above the plasmon, is looked for only where the plasmon lies under 5 eV.", "At 633 nm, depending on the polarisation, the reflectance runs from 54 to 57%, a contrast of 4 points by the unrounded values.", "The absorption of a small sphere of it in water has no strong, clear peak between 0.5 and 5 eV, but rises to 54 μm² per μm³ by 5 eV. The sphere's plasmon needs ε₁ near −3.5 and a small ε₂.", "From 0.32 eV to 1.26 eV, ε₁ is negative for one polarisation and positive for another, and that is the widest of several such stretches. But to count as hyperbolic it has to be larger in size than ε₂ in both, and no such range is 0.05 eV wide. Within that stretch it comes nearest at 0.56 eV, where ε is −62 + 60i along b and 22 + 57i nearly perpendicular to the ab plane.", "The remaining notes are on the crystal's structure and ground state.", "The crystal lies 19 meV per atom above another structure of this formula, one built by analogy with a form of LaIr₂Ge₂, in space group P4/nmm."]}, "run_times": {"this_property": ["r²SCAN single point with independent-particle optics (10 atoms, 270 k-points, 135-point k-mesh for the optics, 182 bands, k·p interpolation between the k-points): 51 s on 16 vCPUs (AMD EPYC)."]}}